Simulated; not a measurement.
{"formula": "YbMnF7", "space_group": "P2_1", "property": "band gap", "method": {"name": "HSE06, without phonons or spin–orbit coupling", "program": "dft", "known_error": "In our tests on 44 magnetic insulators of 3d metals, HSE06 missed the measured gap, mostly an edge of absorption, by 0.7 eV on average, and was usually too wide."}, "notes": ["The least direct gap is taken within one spin.", "Excitations within a partly filled d shell can absorb light far below this gap.", "Spin–orbit coupling, which is left out, splits a partly filled f shell, and may change this gap markedly.", "Coordinates of k are in the reciprocal axes of the conventional cell.", "The remaining notes are on the crystal's structure and ground state.", "r²SCAN binds trivalent Yb too weakly, by about 0.6 eV for each Yb atom beyond its usual error, and divalent YbCl₂ by 0.4, in our tests against measurement. It also puts Yb's filled 4f levels too high, which narrows the gap of a compound of divalent Yb or closes it.", "r²SCAN+U can choose the wrong magnetic order, or give one to a crystal that really has none."], "caution": "The crystal's structure or ground state is in some doubt; see the notes after the results.", "values": {"band_gap_eV": 4.71, "gap_type": "indirect", "valence_top_at": "Γ", "conduction_bottom_at": "zone-boundary point k = (0.5, 0.5, 0)", "least_direct_gap_eV": 4.76, "least_direct_gap_at": "zone-boundary point k = (0.5, 0.5, 0)", "band_gap_with_spin_orbit_eV": null, "sizes_of_the_largest_moments_within_atomic_spheres_μB": {"Mn": 2.5, "Yb": 0.99}}, "structure": {"cell": {"a": 5.696, "b": 5.347, "c": 7.865, "beta": 103.94}, "sites": [["Yb", "2a", 0.1541, 0, 0.1933], ["Mn", "2a", 0.3167, 0.9856, 0.7244], ["F", "2a", 0.0704, 0.3175, 0.0241], ["F", "2a", 0.1188, 0.2543, 0.708], ["F", "2a", 0.0593, 0.7774, 0.6893], ["F", "2a", 0.2842, 0.9932, 0.4892], ["F", "2a", 0.3617, 0.9676, 0.9572], ["F", "2a", 0.4951, 0.2113, 0.2683], ["F", "2a", 0.4148, 0.6826, 0.2482]], "relaxed_in": "r²SCAN+U (U = 1.7 eV on Mn)", "starting_structure": "a guess, made by putting other elements into another crystal's structure, and relaxing or resizing it with learned potentials"}, "ground_state": {"method": "r²SCAN+U", "program": "dft", "energy_above_hull_meV_per_atom": 0, "band_gap_eV": 1.13, "band_gap_with_spin_orbit_eV": 0.81, "magnetic_order": "ferrimagnetic", "kind_of_order_is_decided_in_this_method": false}, "notes_on_the_results": {"notes": ["Both edges belong to the majority spin.", "HSE06 with spin–orbit coupling isn't set up here for magnets. The change that the coupling makes in r²SCAN+U would leave a gap of 4.39 eV, but what it does to this partly filled shell there needn't hold in HSE06.", "The remaining notes are on the crystal's structure and ground state.", "The crystal's relaxation moved far from the starting structure.", "The magnetic order is undecided, since the lowest states are too close to rank with confidence.", "The gap depends on the order: in r²SCAN+U and on the same k-points, another state, with opposed spins and no net moment, has a gap that is 0.10 eV wider."]}, "run_times": {"this_property": ["HSE06 single point with band energies (18 atoms, 36 k-points, bands at 6 k-points, spin-polarised): 11 min on 16 vCPUs (AMD EPYC)."]}}